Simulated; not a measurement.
{"formula": "CaMgIn2", "space_group": "P4/mmm", "property": "Bader charges", "method": {"name": "r²SCAN, with Bader's analysis of the density", "program": "our DFT code", "known_error": "In our tests on over 100 crystals, our DFT code's and VASP's mean charges of an element differed by 0.01 e in the median, and by about 0.3 e at most, in perchlorates, where our DFT code's match a calculation with all the electrons."}, "notes": ["A Bader charge is not an oxidation state: in a salt it's usually smaller, and in an alloy it also counts how the atoms share the space.", "Our own script averages the atoms' charges, and gives any maximum of the density on a bond between two like atoms of a non-metal or metalloid to those atoms.", "Electrons between the atoms, as in an electride, count as an atom's unless the density has a maximum there."], "values": {"mean_charges_e": {"Ca": 1.3, "Mg": 1.47, "In": -1.39}, "mean_basin_volumes_Å3": {"Ca": 15.6, "Mg": 7.7, "In": 38.7}}, "structure": {"cell": {"a": 3.659, "c": 7.518}, "sites": [["Ca", "1a", 0, 0, 0], ["Mg", "1b", 0, 0, 0.5], ["In", "2h", 0.5, 0.5, 0.2823]], "relaxed_in": "r²SCAN", "starting_structure": "a calculated one from the Alexandria database"}, "ground_state": {"method": "r²SCAN", "program": "our DFT code", "energy_above_hull_meV_per_atom": 60, "magnetic_order": "none"}, "run_times": {"this_property": ["Our DFT code, r²SCAN single point with Bader charges (4 atoms, 2,028 k-points): 31 s on 4 vCPUs (Intel Xeon)."]}}